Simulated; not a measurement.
{"formula": "Na2Ni(SeO3)2", "space_group": "P-3", "property": "refractive index and optical absorption", "method": {"name": "r²SCAN+U by independent particles, moved to HSE06's gap, without excitons, local fields, phonons or spin–orbit coupling", "program": "dft", "known_error": "We have no test on magnets, and in our tests on 54 other crystals with direct gaps over 1.2 eV, it missed the refractive index measured below the gap by 3% on average."}, "notes": ["In a magnet one shift for all transitions is crude, and those within an ion's own shell, which colour many such crystals, are missing.", "The onsets share the error of HSE06's gap. In our tests on 44 magnetic insulators of 3d metals, HSE06 missed the measured gap, mostly an edge of absorption, by 0.7 eV on average, and was usually too wide.", "The remaining notes are on the crystal's structure and ground state.", "In our tests on oxides of divalent Mn or Ni, the gap in r²SCAN with a U was mostly too narrow, by up to 1.8 eV.", "r²SCAN+U can choose the wrong magnetic order, or give one to a crystal that really has none."], "caution": "Some of these results are doubtful; see the notes after them.", "values": {"refractive_index_at_long_wavelengths": 1.81, "electronic_permittivity": 3.26, "refractive_index_at_589_nm": 1.84, "refractive_index_at_589_nm_by_polarisation": {"across c": 1.89, "along c": 1.72}, "birefringence_at_long_wavelengths": 0.158, "birefringence_at_589_nm": 0.17, "abbe_number": 39, "onset_of_direct_absorption_at_1_per_μm_eV": 5.38, "onset_above_band_gap_eV": 0.29, "onset_of_direct_absorption_at_10_per_μm_eV": 6.11, "direct_absorption_at_589_nm_per_μm": 0, "efficiency_of_an_ideal_solar_cell_0.5_μm_thick_by_direct_absorption_percent": 0.0}, "structure": {"cell": {"a": 5.399, "c": 5.822}, "sites": [["Na", "2d", "1/3", "2/3", 0.4052], ["Ni", "1a", 0, 0, 0], ["Se", "2d", "1/3", "2/3", 0.9101], ["O", "6g", 0.1057, 0.3515, 0.7763]], "relaxed_in": "r²SCAN+U (U = 2.4 eV on Ni)", "starting_structure": "a calculated one from the Alexandria database"}, "ground_state": {"method": "r²SCAN+U", "program": "dft", "energy_above_hull_meV_per_atom": 59, "magnetic_order": "antiferromagnetic"}, "notes_on_the_results": {"notes": ["Every transition is moved up by 1.15 eV, which makes the least direct gap 5.19 eV, as in HSE06. The band gap in HSE06 is 5.10 eV, and without phonons nothing is absorbed between the two.", "The transition across r²SCAN+U's least direct gap is forbidden or nearly so: its Kane energy 2|p|²/m is under 0.01 eV. The first transition at that point whose mean Kane energy is 1 eV or more lies 1.47 eV higher.", "Some polarisation reaches 1 per μm at 5.32 eV, and at 5.42 eV all of them do, a spread of 0.10 eV. By axis, it is first reached at 5.41 eV across c and 5.32 eV along c.", "Up to 12 eV, the mean ε₂, smoothed by 0.1 eV, has peaks of 4.1 at 7.6 eV, 3.7 at 9.6 eV and 3.3 at 11.5 eV.", "The order of its spins splits polarisations that the given structure makes alike, so the spread of the onsets is unsure, and the birefringence may owe something to that order."]}, "run_times": {"this_property": ["HSE06 single point with band energies (22 atoms, 18 k-points, bands at 7 k-points, spin-polarised): 72 s on 16 vCPUs (Intel Xeon).", "r²SCAN+U single point with independent-particle optics (22 atoms, 162 k-points, 179 bands, k·p interpolation between the k-points, spin-polarised): 2.5 min on 16 vCPUs (Intel Xeon).", "r²SCAN+U single point with independent-particle optics (22 atoms, 162 k-points, 1 k-point for the optics, 48 empty bands, spin-polarised): 34 s on 16 vCPUs (AMD EPYC).", "Together these used 69 vCPU-minutes."]}}